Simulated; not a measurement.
{"formula": "MgTiO3", "space_group": "R-3", "property": "the elastic constants, and the bulk, shear and Young's moduli", "method": {"name": "small strains, starting from the crystal as relaxed in rev-vdW-DF2", "program": "VASP 6.6.1", "run_in": "rev-vdW-DF2", "as_run": ["VASP strained the relaxed crystal, in rev-vdW-DF2."], "in_general": "The cell is strained slightly along each independent direction, its atoms are relaxed, and the elastic constants are read from the stresses, in the ground state's own method and magnetic order. The moduli are Hill's means for a dense polycrystal at 0 K. They say how a perfect crystal gives at first, and nothing of when it yields or breaks. Our DFT code, VASP or ABINIT gives the forces and stresses, and our own scripts fit the constants to them. Outside our DFT code they also relax the atoms, and they correct VASP's stress for its cutoff."}, "notes": ["VASP strained the relaxed crystal, in rev-vdW-DF2."], "structure": {"cell": {"a": 5.072, "c": 13.929}, "sites": [["Mg", "6c", 0, 0, 0.145], ["Ti", "6c", 0, 0, 0.3561], ["O", "18f", 0.0174, 0.3716, 0.92]], "relaxed_in": "rev-vdW-DF2", "starting_structure": "a measured one from the Crystallography Open Database"}, "values": {"bulk_modulus_in_GPa": 168, "shear_modulus_in_GPa": 89, "Young's_modulus_in_GPa": 226}, "notes_on_the_results": {"notes": ["Elastic constants in GPa (atoms relaxed under strains of about 1%, x along a and y in the plane of a and b): C₁₁ = 323, C₁₂ = 136, C₁₃ = 86.9, C₃₃ = 263, C₄₄ = 79.6, C₁₄ = 14.6, C₁₅ = 5.5.", "A polycrystal, by Hill's mean: bulk modulus 168 GPa, shear modulus 88.7 GPa, Young's modulus 226 GPa, Poisson's ratio 0.28."]}, "run_times": {"this_calculation": ["The learned potential PET-OMat, finite-difference Hessian to precondition DFT's relaxation, 4 runs (10 atoms): 11 s each on 4 vCPUs (Intel Xeon), summing to 44 s.", "VASP, rev-vdW-DF2 relaxation in a fixed cell for the elastic constants, 4 runs (10 atoms, 6×6×6 k-mesh, 3 steps): 3.6 to 7.7 min each on 16 vCPUs, summing to 22 min.", "Together these used 5.9 vCPU-hours."]}}